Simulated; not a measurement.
{"formula": "LiF", "space_group": "Fm-3m", "property": "the optical frequencies, with the atoms that move in each", "method": {"name": "lattice dynamics at Γ, starting from the crystal as relaxed in r²SCAN", "program": "our DFT code", "run_in": "r²SCAN", "as_run": ["Our DFT code calculated the vibrations at Γ by perturbation theory in r²SCAN, for the relaxed crystal."], "in_general": "The harmonic frequencies at the zone centre of the primitive cell are calculated in the ground state's own method and magnetic order, for a metal or an insulator. They leave out the longitudinal shift, anharmonicity and the rest of the zone, so they can't show that a crystal is stable. Against 15 or more crystals' measurements, r²SCAN's and HSE06's highest frequency was typically 2 or 3% off, more if soft. Our DFT code gives the force constants, or VASP the forces on displaced atoms, from which our own scripts take them. The scripts impose the crystal's symmetry and the acoustic sum rule, and find the modes."}, "notes": ["Our DFT code calculated the vibrations at Γ by perturbation theory in r²SCAN, for the relaxed crystal."], "values": {"lowest_optical_vibration_at_Γ_in_cm⁻¹": 319, "highest_vibration_at_Γ_without_the_longitudinal_shift_in_cm⁻¹": 319}, "structure": {"cell": {"a": 3.99}, "sites": [["Li", "4a", 0, 0, 0], ["F", "4b", 0.5, 0.5, 0.5]], "relaxed_in": "r²SCAN", "starting_structure": "a measured one from the Crystallography Open Database"}, "notes_on_the_results": {"notes": ["Optical vibrations at Γ in cm⁻¹: 319 (×3). Its kinetic energy is 73% Li and 27% F. In a polar crystal these are the transverse frequencies.", "Each element's frequency in cm⁻¹, if one of its atoms moved in every primitive cell, all in step, with the other atoms held, as a root mean square over sites and directions: Li 273 and F 165. That leaves out the forces between an atom and its own copies, the nearest 2.8 Å away, so an atom that moved alone could be far faster. The root mean square of all the frequencies at Γ, with the three acoustic ones as zero, is 226 cm⁻¹."]}, "run_times": {"this_calculation": ["Our DFT code, r²SCAN DFPT Γ-point phonons with their ground state (2 atoms, 8×8×8 k-mesh): 5 s on 4 vCPUs (Intel Xeon)."]}}